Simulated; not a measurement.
{"material": "amorphous Sn₆₅Zn₁₉In₁₆ oxide", "family": "amorphous oxide semiconductors", "design": {"base": "Sn", "second": "Zn", "second_percent": 19, "third": "In", "third_percent": 16, "fourth": null, "fourth_percent": 0}, "nominal_atomic_percent": {"In": 5.86, "O": 63.37, "Sn": 23.81, "Zn": 6.96}, "method": "One cell of this glass, which learned potentials quenched from the melt and DFT then relaxed. One cell's values scatter about the glass's. Springs kept the hot anions from pairing. So fast a quench leaves more disorder than a real glass has, and the composition may really crystallise or unmix. VASP then calculated the cells in r²SCAN+rVV10 at one k-point, without spin. A cell counts as relaxed if no force is over 0.15 eV/Å. A learned potential proposes how the ions follow a strain or a field, and directions in which it slides are pinned. That can leave one cell's modulus a fifth too high. The moduli are Voigt's averages, an upper bound. Neighbours are counted within 1.32 times the cation's usual distance to its three nearest anions, and their means are over the cations. The mean bond length averages each kind of bond's median. The formation energy is from the elements' crystals and molecules, whose runs had their own cutoff and k-meshes, with no correction. The electrons' responses are plain r²SCAN's. The spectrum is of independent electrons on a finer mesh, with the empty bands raised by HSE06's shift. Tauc's line is fitted where α is 30,000 to 200,000 per cm, and no gap is given where it ends well below the cells' lowest transitions. The index is at 633 nm, from ε∞ in a finite field, with that spectrum's dispersion.", "check_against_measurements": {"summary": "Against measurements on dense films and bulk glasses of oxides and oxynitrides, this method's mean error, and its root-mean-square error in a change, were: density 1% low and 5% (45 cases); Young's modulus 18% low and 21% (29 cases); index 1% high and 3% (34 cases); dielectric constant κ 3% low and 37% (76 cases); Tauc gap 13% low and 23% (31 cases, and 1 with no value). Over amorphous materials of all sorts, they were 1% high and 2% for 50 bond lengths, and 1% high and 13% for 53 coordination numbers. No formation energy or thermal conductivity was compared.", "properties": {"density": {"bar": "met", "least_change_taken_as_resolved": "12%"}, "Young's modulus": {"bar": "missed, with an error in a change of 21% (23% among films), against a bar of 11% and 64% for predicting no change", "least_change_taken_as_resolved": "26%"}, "refractive index": {"bar": "missed, with an error in a change of 4.1% among films, against a bar of 3.5% and 19% for predicting no change", "least_change_taken_as_resolved": "7%"}, "dielectric constant κ": {"bar": "missed, with an error in a change of 37% (45% among films), against a bar of 15% and 90% for predicting no change", "least_change_taken_as_resolved": "57%"}, "mean bond length": {"bar": "missed, with an error in a change of 2.7% among films, against a bar of 2% and 22% for predicting no change", "least_change_taken_as_resolved": "4%"}, "mean coordination number": {"bar": "missed, with an error in a change of 13% (15% among films), against a bar of 10% and 69% for predicting no change", "least_change_taken_as_resolved": "17%"}}}, "atoms_in_the_cell": {"In": 6, "O": 64, "Sn": 24, "Zn": 7}, "density_g_per_cm3": 6.454, "youngs_modulus_gpa": 115.161, "mean_coordination": 5.432, "mean_bond_length_angstrom": 2.066, "formation_energy_ev_per_atom": -1.724, "bulk_modulus_gpa": 109.518, "shear_modulus_gpa": 43.465, "failures": [], "structure_from_the_learned_potential": {"cubic_cell_side_angstrom": 10.903, "positions_angstrom": {"In": [[4.695, 1.878, 8.342], [3.952, 7.32, 1.394], [0.826, 4.65, 1.967], [6.962, 10.776, 5.566], [0.836, 7.391, 0.248], [8.542, 5.938, 5.869]], "O": [[3.823, 5.407, 8.027], [7.724, 6.075, 3.971], [2.83, 9.373, 8.492], [4.386, 9.475, 1.928], [2.646, 1.383, 8.74], [9.123, 3.655, 9.02], [9.761, 7.68, 5.419], [1.806, 5.236, 4.469], [9.29, 3.821, 5.661], [4.123, 3.192, 9.951], [0.409, 1.763, 6.028], [8.828, 2.021, 2.78], [6.95, 10.74, 1.351], [7.079, 4.744, 6.868], [7.172, 2.618, 0.412], [10.255, 5.203, 3.306], [1.575, 4.03, 6.653], [2.813, 8.417, 3.957], [6.188, 0.794, 3.846], [1.456, 0.154, 2.726], [9.407, 7.766, 0.782], [4.801, 6.606, 3.206], [10.898, 7.908, 3.015], [4.958, 7.789, 8.418], [8.862, 0.274, 10.415], [8.913, 6.687, 9.175], [6.991, 9.877, 7.43], [4.843, 6.128, 5.799], [3.969, 9.168, 6.195], [0.634, 9.703, 5.656], [6.209, 7.595, 1.242], [7.954, 5.596, 1.374], [7.388, 8.777, 9.913], [0.302, 0.522, 8.693], [5.1, 0.596, 6.647], [8.264, 8.555, 3.12], [0.142, 1.983, 0.455], [7.234, 7.262, 6.918], [6.047, 9.052, 4.423], [0.636, 2.905, 3.329], [4.708, 1.782, 1.871], [6.465, 2.869, 8.759], [3.496, 0.66, 4.3], [10.037, 9.143, 7.771], [9.83, 10.483, 2.43], [4.196, 3.05, 6.642], [0.79, 3.353, 9.221], [6.603, 3.493, 3.27], [8.973, 1.344, 7.801], [5.247, 0.055, 9.393], [2.962, 7.444, 10.514], [2.381, 3.572, 1.255], [0.626, 9.426, 10.835], [4.042, 3.647, 4.223], [9.041, 10.65, 5.3], [5.086, 4.823, 1.225], [1.981, 6.491, 1.835], [0.872, 6.953, 8.911], [2.173, 7.147, 6.616], [10.89, 5.424, 0.139], [2.68, 0.696, 0.29], [6.361, 5.683, 9.713], [7.067, 2.135, 5.783], [10.318, 5.773, 7.101]], "Sn": [[8.212, 8.452, 8.153], [6.414, 9.216, 2.462], [3.301, 4.754, 5.906], [2.955, 7.222, 8.529], [1.836, 10.52, 9.717], [6.838, 1.722, 2.135], [5.777, 6.036, 7.716], [7.676, 6.97, 10.789], [0.284, 7.65, 6.866], [4.882, 1.974, 5.036], [4.918, 9.744, 7.839], [4.497, 7.847, 4.822], [3.375, 0.308, 2.261], [5.914, 3.864, 10.495], [10.484, 5.221, 9.076], [9.874, 1.814, 9.686], [9.967, 9.318, 4.082], [2.26, 2.605, 10.475], [10.363, 0.168, 6.798], [6.357, 5.392, 2.694], [10.745, 1.329, 2.378], [0.337, 3.817, 5.078], [7.914, 3.021, 7.39], [9.202, 6.768, 2.632]], "Zn": [[1.562, 7.006, 3.713], [8.197, 2.993, 4.309], [3.955, 3.546, 2.324], [6.957, 10.777, 10.256], [1.501, 2.345, 7.535], [9.664, 9.758, 0.611], [2.486, 10.072, 5.053]]}}, "structure_relaxed_by_dft": {"cubic_cell_side_angstrom": 10.89, "positions_angstrom": {"In": [[4.685, 1.881, 8.328], [3.956, 7.31, 1.394], [0.818, 4.645, 1.967], [6.954, 10.754, 5.557], [0.833, 7.393, 0.271], [8.534, 5.927, 5.866]], "O": [[3.814, 5.401, 8.036], [7.707, 6.067, 3.977], [2.805, 9.362, 8.468], [4.385, 9.471, 1.937], [2.641, 1.378, 8.728], [9.121, 3.648, 9.002], [9.758, 7.666, 5.403], [1.796, 5.237, 4.469], [9.275, 3.806, 5.669], [4.12, 3.193, 9.945], [0.405, 1.758, 6.018], [8.822, 2.015, 2.77], [6.962, 10.721, 1.346], [7.059, 4.733, 6.855], [7.193, 2.633, 0.416], [10.238, 5.196, 3.323], [1.574, 4.019, 6.645], [2.804, 8.42, 3.941], [6.186, 0.773, 3.826], [1.457, 0.159, 2.73], [9.386, 7.753, 0.782], [4.797, 6.596, 3.208], [10.889, 7.89, 2.996], [4.954, 7.785, 8.402], [8.832, 0.257, 10.386], [8.909, 6.667, 9.164], [6.984, 9.861, 7.425], [4.835, 6.125, 5.799], [3.958, 9.169, 6.182], [0.643, 9.694, 5.647], [6.199, 7.596, 1.238], [7.929, 5.583, 1.383], [7.375, 8.761, 9.904], [0.29, 0.524, 8.688], [5.088, 0.598, 6.636], [8.255, 8.544, 3.126], [0.128, 1.98, 0.437], [7.232, 7.25, 6.915], [6.038, 9.033, 4.426], [0.625, 2.897, 3.325], [4.715, 1.784, 1.847], [6.468, 2.847, 8.755], [3.496, 0.693, 4.292], [10.033, 9.128, 7.757], [9.822, 10.466, 2.423], [4.212, 3.07, 6.638], [0.822, 3.399, 9.211], [6.593, 3.472, 3.278], [8.952, 1.331, 7.778], [5.215, 0.051, 9.388], [2.961, 7.462, 10.511], [2.366, 3.548, 1.263], [0.611, 9.42, 10.825], [4.044, 3.662, 4.214], [9.032, 10.633, 5.291], [5.081, 4.824, 1.215], [1.995, 6.467, 1.833], [0.878, 6.953, 8.904], [2.187, 7.124, 6.6], [10.861, 5.427, 0.157], [2.666, 0.7, 0.297], [6.368, 5.67, 9.695], [7.051, 2.125, 5.769], [10.319, 5.761, 7.088]], "Sn": [[8.21, 8.439, 8.149], [6.408, 9.21, 2.468], [3.292, 4.759, 5.904], [2.954, 7.219, 8.529], [1.827, 10.509, 9.709], [6.841, 1.713, 2.125], [5.768, 6.027, 7.708], [7.666, 6.954, 10.779], [0.297, 7.635, 6.847], [4.896, 1.99, 5.028], [4.909, 9.737, 7.825], [4.479, 7.84, 4.819], [3.377, 0.318, 2.259], [5.916, 3.856, 10.481], [10.49, 5.212, 9.071], [9.826, 1.802, 9.67], [9.965, 9.306, 4.07], [2.26, 2.608, 10.458], [10.354, 0.164, 6.787], [6.341, 5.368, 2.71], [10.737, 1.324, 2.359], [0.333, 3.814, 5.075], [7.904, 3.015, 7.373], [9.18, 6.754, 2.638]], "Zn": [[1.563, 6.999, 3.706], [8.202, 2.976, 4.304], [3.946, 3.55, 2.316], [6.924, 10.748, 10.241], [1.501, 2.338, 7.525], [9.626, 9.738, 0.607], [2.488, 10.085, 5.036]]}}, "run_times": ["melt and quench on the learned potential PET-MAD-S 1.6 (with VASP's single points, to correct its pressure), 6 runs (101 atoms): 2,967 to 6,571 s each on 16 vCPUs (AMD EPYC).", "r²SCAN+rVV10 relaxation in VASP, 6 runs (101 atoms): 937 to 2,734 s each on 16 vCPUs (AMD EPYC).", "r²SCAN response to a field in VASP, 4 runs (101 atoms): 2,173 to 3,146 s each on 16 vCPUs (AMD EPYC).", "r²SCAN+rVV10 force constants in VASP, 4 runs (101 atoms): 1,533 to 2,685 s each on 16 vCPUs (AMD EPYC).", "r²SCAN+rVV10 elastic constants in VASP, 6 runs (101 atoms): 2,374 to 4,252 s each on 16 vCPUs (AMD EPYC, Intel Xeon).", "HSE06 levels in VASP, 4 runs (101 atoms): 236 to 452 s each on 16 vCPUs (AMD EPYC, Intel Xeon).", "r²SCAN optical spectrum in VASP, 4 runs (101 atoms): 2,018 to 2,941 s each on 16 vCPUs (AMD EPYC)."]}